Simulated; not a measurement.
{"formula": "MnIrZn2", "space_group": "Fm-3m", "property": "altermagnetism and spin splitting", "method": {"name": "r²SCAN", "program": "dft", "known_error": "Its classing of a given order agreed with a second analysis for all 137 antiferromagnets in our tests, so it is as sure as the calculated order and structure."}, "notes": ["In the calculated order, spins are opposed in half of the Mn–Mn pairs at 4.26 Å and in all at 6.03 Å. The real crystal's pattern can be another.", "The values leave out spin–orbit coupling.", "The remaining notes are on the crystal's structure and ground state.", "r²SCAN can give a metal moments that are too large, or that the real one lacks, and can choose the wrong order."], "caution": "The crystal's structure or ground state is in some doubt; see the notes after the results.", "structure": {"cell": {"a": 6.03}, "sites": [["Mn", "4a", 0, 0, 0], ["Ir", "4b", 0.5, 0.5, 0.5], ["Zn", "8c", 0.25, 0.25, 0.25]], "relaxed_in": "r²SCAN", "starting_structure": "a calculated one from the Open Quantum Materials Database"}, "values": {"is_altermagnet": false, "largest_spin_moment_within_a_sphere_μB": 3.85}, "ground_state": {"method": "r²SCAN", "program": "dft", "energy_above_hull_meV_per_atom": 0, "magnetic_order": "antiferromagnetic"}, "notes_on_the_results": {"notes": ["It isn't an altermagnet, since a translation takes one spin's atoms to the other's, which makes the two spins' bands the same at every k-point. None of the orders that were searched is one.", "The remaining notes are on the crystal's structure and ground state.", "In its magnetic order, a distortion strains the crystal by up to 0.3%, which is averaged out in the structure that is given."]}}